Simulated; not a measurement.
{"title": "Selective deposition: binding and first reactions of PCl₃ [phosphorus trichloride] on amorphous Si₂N₂O with 1.7 NH₂, 3.4 OH and 3.4 NH per nm²", "notation": "A star marks what is bound to the surface.", "series": [{"series": "Selective deposition: PCl₃ [phosphorus trichloride] on each surface", "what_changes": "the surface"}, {"series": "Selective deposition: each precursor on amorphous Si₂N₂O with 1.7 NH₂, 3.4 OH and 3.4 NH per nm²", "what_changes": "the precursor"}], "method": {"slab": "The slab was cut from a glass that learned NEP potentials quenched from the melt, and that r²SCAN+rVV10 relaxed to zero stress. Its lower part is held, and the cut bonds there are capped with H. The learned PET-MAD-S 1.6 annealed both the glass and the slab's top, and r²SCAN+rVV10 then chose among several forms. For this record DFT relaxed all but the 43 held atoms of the slab's 115 (Si₃₅N₃₈H₂₄O₁₈), in a periodic cell of 10.92 by 10.79 Å at 90° (1.18 nm²) that is 30 Å high.", "dft": "Plane-wave PAW DFT, with a cutoff of 540 eV (around which the plane waves fade out), the Γ point alone, Gaussian smearing of 0.01 eV and a dipole correction. Each gas is one molecule in a box, at the same cutoff. Structures were converged on r²SCAN+rVV10's own forces, to 0.03 eV/Å unless a doubt says otherwise, by our optimiser, in which a learned potential only chooses the next point. Each energy is then a single point with a search for lower electronic states, magnetic ones included. The values in HSE06-D3(BJ), optB88-vdW, rev-vdW-DF2 and ωB97M-V are such single points on r²SCAN+rVV10's structures, and not those methods' own minima or saddles.", "search_for_poses": "Poses of the whole molecule were proposed by the learned potential PET-MAD-S 1.6.0 and another learned potential, from 208 starts and by brief heating. DFT relaxed 6 of the lowest. The bound state is the lowest that stayed whole, of those and of the reactions' own starts, and a lower one may exist.", "search_for_reactions": "The sorts of reaction were chosen by rule, from the molecule's groups and the face's sites. Each was searched with the potential PET-MAD (PET-MAD-S 1.6, learned from r²SCAN without spin), with D3(BJ) added, from many docked starts at a few sites of each kind and from the lowest poses, by climbing from half-made bonds and by driving them. A second search with a learned potential proposed further paths. DFT followed the likeliest paths of the likeliest sorts, going by their tops and by how firmly their products are held. A product is its own path's, and a lower one may lie at another site. A saddle has a negative curvature in DFT, and was followed down on both sides. No barrier was searched for between the gas, the bound state and a path's own start. A lower path, or another reaction altogether, may exist.", "warnings": "The optimiser's points go through the program's interface for dynamics, which can warn of a trajectory's energy whenever the search jumps to an unrelated structure. A real change of electronic state at a given structure shows against its single point, and is then listed as a doubt.", "states": "All of these are r²SCAN+rVV10's, unless a key names another method. An atom's number is its place in the cell, and a bonded neighbour is any atom within about 1.3 times the sum of the covalent radii, which at a saddle can be a mere contact. Energies count from the surface before the step, with any arriving gas far away. An imaginary wavenumber is from DFT's curvature along a direction that the optimiser's model gave, so its size is a lower limit. A slab's gap and edges are those of the whole thin slab at its k-points, surface states and underside included, so they aren't the material's own. Where a molecule has no bound empty level, its LUMO is a state of its box. The dipole is the whole cell's, and is positive where its positive end is on top. Lists of vibrations hold the other atoms still, and so can give a smaller imaginary one. Positions are those of the molecule and the atoms that hold it, with the vacuum along +z."}, "known_errors": ["This method's transition states missed our check against measurements: r²SCAN+rVV10 put 18 of 19, mostly of small molecules on silicon and metals, lower against the gas than experiments do, and was off by 0.38 eV on average (76% of their mean size, or 3.7 decades in a rate at 250 °C), and rev-vdW-DF2 by 0.30 eV (59%). A second check judged r²SCAN+rVV10's mean errors by pass marks that we fixed beforehand. Its measurements are mostly of small molecules, and its desorptions mostly of weakly bound ones, near 200 K. The 55 free-energy barriers to desorption from metals were 22% off, mostly too high, which passes, but is no better than guessing one value for all (rev-vdW-DF2 was 30% off, mostly too low, and misses). Without Au and Ag r²SCAN+rVV10's error is 32%, which would miss. The 31 on bare oxides and graphite were 18% off, which passes (rev-vdW-DF2 was 29% off, and misses). The 20 prefactors of desorption were 1.5 decades off, mostly too high, which only just passes, but is no better than guessing one value for all. The 16 free-energy barriers to a first reaction on metals were 26% off, mostly too low, which misses (rev-vdW-DF2 was 26% off, mostly too low, and misses). The 14 free-energy barriers to a layer's decomposition on metals were 51% off, mostly too high, which misses, and is no better than guessing one value for all (rev-vdW-DF2 was 50% off, and misses). The worst was four times too high, in a perfect layer that left its fragments no free site, and 3 more layers gave no value. The 10 chances that a precursor reacts at a collision were 4.2 decades off, too high in 8, which misses, and is no better than guessing one value for all (rev-vdW-DF2 was 4.0 decades off, too high in 8, and misses). About half of those references are our estimates from the dose that saturates a face, whereas the calculation is for its best site. The 12 chances that H₂ or CH₄ reacts at a collision with a metal were 1.6 decades off, too high in 12, which passes (rev-vdW-DF2 was 1.0 decades off, too high in 10, and passes). The 43 full layers' densities were 27% off, which misses. On metals the outcome was right for 42 of 43 molecules that react on heating, and 18 of 27 that leave whole, which misses. Another 5 of its slowest cases hadn't ended. No rate was checked for a precursor of Mo, Ru or Hf, on a native oxide, or for any precursor on a layer.", "In r²SCAN+rVV10, 39 bound states moved by 0.02 eV on average (1% of the binding), and by 0.2 eV at most. The tops of 34 fastest reactions moved by 0.11 eV (11% of the barrier): four were lower by 0.1 to 0.5 eV, and three were higher, the worst by 0.8 and 1.2 eV. Once a slower reaction's top fell by 0.5 eV, which made it the fastest. Both searches share their potentials and their rules for sites, so they can miss the same path.", "Outside the rates, energies are electronic ones, extrapolated to no smearing, with no zero-point, thermal or entropy terms and no spin–orbit coupling. They hold for this slab and coverage, and the slab's size wasn't varied for this case.", "The face is one ideal slab, without steps, defects or impurities other than any that its description names, and it carries one such molecule in each cell.", "These are calculated steps on ideal slabs, and no forecast of whether or where a film grows, even where the methods agree. A rule that we built on such steps called 22 of 50 published cases of selective deposition rightly (44%), where always saying “no selectivity” gets 25.", "The Si₂N₂O slab isn't in its lowest form. The values here count from the slab as it was prepared, unless they say otherwise."], "doubts": ["This is one patch of 1.2 nm² of one glass, whose sites differ from each other and from other patches'. Its top has tetrahedra that share an edge, which may be unusually reactive."], "binding": {"value": {"quantity": "adsorption energy, which is negative where it binds. With its sign turned it's the barrier to desorption, if none lies in the way of adsorption", "eV": {"r²SCAN+rVV10": -0.54, "HSE06-D3(BJ)": -0.64, "optB88-vdW": -0.67, "rev-vdW-DF2": -0.51, "ωB97M-V": -0.57}, "agreement": "The slab's 5 methods with dispersion agree on the sign, and span 0.16 eV, or 30% of r²SCAN+rVV10's value."}, "relaxed_poses_above_the_lowest_in_r²SCAN+rVV10_eV": "0.00, 0.02, 0.02, 0.04, 0.05, 0.05. These are the relaxations' own energies, before any search for a lower magnetic state.", "held_by": "1 hydrogen bond between its Cl and the face's H", "shortest_distances_Å": {"its Cl to the face's H": 2.48}, "states": {"the surface alone": {"bonded_neighbours_Å": {"N79": "H98 1.02, Si75 1.69, Si62 1.70", "H100": "N83 1.01"}, "bader_charges_e": {"N79": -2.06, "H100": 0.41}, "gap_eV": {"r²SCAN+rVV10": 4.45, "HSE06-D3(BJ)": 5.21}, "band_edges_from_the_vacuum_eV": {"r²SCAN+rVV10": {"highest_filled": -5.58, "lowest_empty": -1.13}, "HSE06-D3(BJ)": {"highest_filled": -6.24, "lowest_empty": -1.03}}, "dipole_e_Å": -0.1}, "the free molecule": {"bonded_neighbours_Å": {"P116": "Cl118 2.06, Cl119 2.06, Cl117 2.06", "Cl117": "P116 2.06", "Cl119": "P116 2.06"}, "bader_charges_e": {"P116": 1.64, "Cl117": -0.55, "Cl119": -0.55}, "homo_lumo_gap_eV": {"r²SCAN+rVV10": 5.21, "HSE06-D3(BJ)": 6.04}}, "the bound molecule": {"bonded_neighbours_Å": {"N79": "H98 1.02, Si75 1.70, Si62 1.70", "H100": "N83 1.02", "P116": "Cl118 2.06, Cl117 2.08, Cl119 2.08", "Cl117": "P116 2.08", "Cl119": "P116 2.08"}, "bader_charges_e": {"N79": -2.05, "H100": 0.42, "P116": 1.58, "Cl117": -0.54, "Cl119": -0.53, "sum over the atoms from the gas": -0.02}, "gap_eV": {"r²SCAN+rVV10": 3.5, "HSE06-D3(BJ)": 4.53}, "dipole_e_Å": -0.29}}, "vibrations": {"method": "r²SCAN+rVV10, harmonic, with imaginary wavenumbers written as negative", "moving_atoms": "Cl3P", "zero_point_energy_less_the_reactants_eV": 0.01, "wavenumbers_per_cm": [486, 460, 456, 251, 192, 179, 89, 66, 50, 46, 28, 26]}, "positions_Å": "Si62 14.90 8.98 13.66; Si75 17.37 8.09 14.70; N79 15.69 8.19 14.95; N83 13.00 11.49 15.52; H98 15.18 7.40 15.33; H100 13.20 10.81 16.25; P116 15.90 9.28 17.79; Cl117 16.66 10.05 19.56; Cl118 16.17 7.27 18.14; Cl119 13.86 9.40 18.19"}, "reactions": [{"sort": "exchange of its Cl with the face's N–H", "equation": "N–H* + PCl₃ → N–PCl₂* + HCl", "reacting_bonds": {"where_the_path's_search_began": "at an NH₂ bonded to one Si, with the proton brought to an NH₂ bonded to one Si", "bonds_to_form": ["P116–N113"], "bonds_to_break": ["N113–H114", "P116–Cl118"], "pairs_that_the_search_drew_together": ["H114–Cl118", "H114–N106"]}, "outcome": "Two saddles were found on the path.", "doubts": ["Some of these results are doubtful; see the notes after them."], "values": [{"quantity": "barrier, from the bound molecule to the highest saddle", "eV": {"r²SCAN+rVV10": 0.92, "HSE06-D3(BJ)": 1.02, "optB88-vdW": 0.9, "rev-vdW-DF2": 0.88, "ωB97M-V": 1.1}, "agreement": "The slab's 5 methods with dispersion span 0.22 eV, or 24% of r²SCAN+rVV10's value."}, {"quantity": "energy of the highest saddle, from the reactants apart", "eV": {"r²SCAN+rVV10": 0.38, "HSE06-D3(BJ)": 0.37, "optB88-vdW": 0.23, "rev-vdW-DF2": 0.37, "ωB97M-V": 0.52}, "agreement": "The slab's 5 methods with dispersion agree on the sign, and span 0.29 eV, or 76% of r²SCAN+rVV10's value."}, {"quantity": "reaction energy with all the products on the surface, from the reactants apart", "eV": {"r²SCAN+rVV10": -0.95, "HSE06-D3(BJ)": -1.08, "optB88-vdW": -0.99, "rev-vdW-DF2": -0.87, "ωB97M-V": -0.93}, "agreement": "The slab's 5 methods with dispersion agree on the sign, and span 0.21 eV, or 22% of r²SCAN+rVV10's value."}, {"quantity": "reaction energy with the by-product in the gas, from the reactants apart", "eV": {"r²SCAN+rVV10": -0.21, "HSE06-D3(BJ)": -0.34, "optB88-vdW": -0.23, "rev-vdW-DF2": -0.15, "ωB97M-V": -0.3}, "agreement": "The slab's 5 methods with dispersion agree on the sign, and span 0.19 eV, or 90% of r²SCAN+rVV10's value."}, {"quantity": "desorption energy of the by-product, which includes the surface's relaxation afterwards, with no barrier searched for", "eV": {"r²SCAN+rVV10": 0.74, "HSE06-D3(BJ)": 0.74, "optB88-vdW": 0.76, "rev-vdW-DF2": 0.72, "ωB97M-V": 0.62}, "agreement": "The slab's 5 methods with dispersion agree on the sign, and span 0.14 eV, or 19% of r²SCAN+rVV10's value."}], "notes": ["Where two minima follow each other on the path, the saddle between them wasn't located. They can differ in conformation or in bonding."], "states": [{"state": "the path's start", "is": "a minimum", "energy_eV": -0.39, "lengths_Å": {"P116–N113": 3.0, "N113–H114": 1.01, "P116–Cl118": 2.07, "H114–Cl118": 3.24, "H114–N106": 2.62}, "bonded_neighbours_Å": {"N106": "H107 1.01, H108 1.01, Si76 1.69", "N113": "H115 1.01, H114 1.01, Si84 1.70", "H114": "N113 1.01", "P116": "Cl118 2.07, Cl119 2.07, Cl117 2.12", "Cl118": "P116 2.07"}, "bader_charges_e": {"N106": -1.6, "N113": -1.58, "H114": 0.41, "P116": 1.58, "Cl118": -0.54, "sum over the atoms from the gas": -0.03}, "gap_eV": {"r²SCAN+rVV10": 3.7, "HSE06-D3(BJ)": 4.69}, "dipole_e_Å": -0.24}, {"state": "saddle 1", "is": "a saddle", "energy_eV": 0.38, "lengths_Å": {"P116–N113": 2.15, "N113–H114": 1.02, "P116–Cl118": 2.22, "H114–Cl118": 2.47, "H114–N106": 2.5}, "angles_deg": {"H114–N113–P116": 109, "Cl118–P116–N113": 81}, "imaginary_wavenumber_per_cm": 80, "bonded_neighbours_Å": {"N106": "H107 1.01, H108 1.01, Si76 1.69", "N113": "H115 1.02, H114 1.02, Si84 1.79, P116 2.15", "H114": "N113 1.02", "P116": "Cl119 2.11, Cl118 2.22, Cl117 2.29, N113 2.15", "Cl118": "P116 2.22"}, "bader_charges_e": {"N106": -1.63, "N113": -1.47, "H114": 0.44, "P116": 1.36, "Cl118": -0.53}, "gap_eV": {"r²SCAN+rVV10": 2.39, "HSE06-D3(BJ)": 3.36}, "dipole_e_Å": -0.51}, {"state": "intermediate 1", "is": "a minimum", "energy_eV": -0.41, "lengths_Å": {"P116–N113": 1.85, "N113–H114": 1.03, "P116–Cl118": 2.52, "H114–Cl118": 2.43, "H114–N106": 2.55}, "bonded_neighbours_Å": {"N106": "H108 1.01, H107 1.01, Si76 1.68", "N113": "H115 1.02, H114 1.03, P116 1.85, Si84 1.86", "H114": "N113 1.03", "P116": "N113 1.85, Cl119 2.05, Cl117 2.24, Cl118 2.52", "Cl118": "P116 2.52"}, "bader_charges_e": {"N106": -1.65, "N113": -1.6, "H114": 0.47, "P116": 1.62, "Cl118": -0.63}, "gap_eV": {"r²SCAN+rVV10": 3.66, "HSE06-D3(BJ)": 4.7}, "dipole_e_Å": -0.47}, {"state": "intermediate 2", "is": "a minimum", "energy_eV": -0.21, "lengths_Å": {"P116–N113": 1.82, "N113–H114": 1.07, "P116–Cl118": 3.46, "H114–Cl118": 3.57, "H114–N106": 1.84}}, {"state": "saddle 2", "is": "a saddle", "energy_eV": -0.18, "lengths_Å": {"P116–N113": 1.78, "N113–H114": 1.21, "P116–Cl118": 3.62, "H114–Cl118": 3.48, "H114–N106": 1.47}, "angles_deg": {"H114–N113–P116": 109, "Cl118–P116–N113": 94}, "imaginary_wavenumber_per_cm": 597, "bonded_neighbours_Å": {"N106": "H108 1.02, H107 1.04, Si76 1.74", "N113": "H115 1.03, H114 1.21, P116 1.78, Si84 1.83", "H114": "N113 1.21", "P116": "N113 1.78, Cl119 2.04, Cl117 2.09", "Cl118": "none"}, "bader_charges_e": {"N106": -1.59, "N113": -1.74, "H114": 0.51, "P116": 1.8, "Cl118": -0.77}, "gap_eV": {"r²SCAN+rVV10": 3.3, "HSE06-D3(BJ)": 4.34}, "dipole_e_Å": -0.39}, {"state": "the path's end", "is": "a minimum", "energy_eV": -0.95, "lengths_Å": {"P116–N113": 1.67, "N113–H114": 3.3, "P116–Cl118": 3.87, "H114–Cl118": 3.32, "H114–N106": 1.02}, "bonded_neighbours_Å": {"N106": "H114 1.02, H108 1.03, H107 1.09, Si76 1.82", "N113": "H115 1.02, P116 1.67, Si84 1.73", "H114": "N106 1.02", "P116": "N113 1.67, Cl119 2.06, Cl117 2.15", "Cl118": "none"}, "bader_charges_e": {"N106": -1.43, "N113": -1.93, "H114": 0.44, "P116": 1.82, "Cl118": -0.75}, "gap_eV": {"r²SCAN+rVV10": 4.09, "HSE06-D3(BJ)": 5.12}, "dipole_e_Å": -0.61}, {"state": "the surface after the step", "is": "a minimum", "lengths_Å": {"P116–N113": 1.66}, "bonded_neighbours_Å": {"N106": "H107 1.01, H108 1.01, Si76 1.68", "N113": "H115 1.02, P116 1.66, Si84 1.74", "P116": "N113 1.66, Cl119 2.06, Cl117 2.12"}, "bader_charges_e": {"N106": -1.6, "N113": -1.92, "P116": 1.83}, "gap_eV": {"r²SCAN+rVV10": 3.87, "HSE06-D3(BJ)": 4.87}, "band_edges_from_the_vacuum_eV": {"r²SCAN+rVV10": {"highest_filled": -5.84, "lowest_empty": -1.98}, "HSE06-D3(BJ)": {"highest_filled": -6.51, "lowest_empty": -1.63}}, "dipole_e_Å": -0.27}, {"state": "the leaving gas", "is": "a molecule of HCl", "lengths_Å": {"H114–Cl118": 1.28}, "bonded_neighbours_Å": {"H114": "Cl118 1.28", "Cl118": "H114 1.28"}, "bader_charges_e": {"H114": 0.29, "Cl118": -0.29}, "homo_lumo_gap_eV": {"r²SCAN+rVV10": 7.77, "HSE06-D3(BJ)": 8.29}}], "vibrations_at_its_top": {"method": "r²SCAN+rVV10, harmonic, with imaginary wavenumbers written as negative", "moving_atoms": "H2Cl3NP", "zero_point_energy_less_the_reactants_eV": 0.06, "wavenumbers_per_cm": [3526, 3400, 1566, 987, 943, 684, 597, 462, 367, 354, 294, 268, 238, 228, 210, 107, 92, 74, 49, 31, -72]}, "positions_Å": {"saddle 1": "Si76 7.70 5.09 14.98; Si84 6.01 2.41 15.28; N106 8.00 5.29 16.63; H107 8.57 4.64 17.15; H108 8.17 6.24 16.93; N113 6.24 2.44 17.06; H114 6.66 3.32 17.36; H115 5.38 2.30 17.58; P116 7.51 0.81 17.65; Cl117 5.44 -0.17 17.60; Cl118 8.60 2.48 18.65; Cl119 7.92 -0.37 19.34", "the surface after the step": "Si76 7.69 5.08 15.00; Si84 6.03 2.37 15.31; N106 8.04 5.28 16.64; H107 8.36 4.51 17.20; H108 8.42 6.16 16.95; N113 6.29 2.16 17.01; H115 6.02 2.91 17.64; P116 6.45 0.65 17.69; Cl117 4.46 0.09 18.15; Cl119 7.09 1.18 19.58"}, "notes_on_the_results": {"doubts": ["At its path's end the HCl has given its proton to another atom, so its desorption energy includes its forming again.", "P116–Cl118 parted between intermediate 1 and intermediate 2, where no saddle was located, so the saddles given are those of other parts of the step."]}}, {"sort": "exchange of its Cl with the face's O–H", "equation": "O–H* + PCl₃ → O–PCl₂* + HCl", "reacting_bonds": {"where_the_path's_search_began": "at an OH bonded to one Si, with the proton brought to an NH₂ bonded to one Si", "bonds_to_form": ["P116–O104"], "bonds_to_break": ["O104–H105", "P116–Cl118"], "pairs_that_the_search_drew_together": ["H105–Cl118", "H105–N106"]}, "outcome": "Two saddles were found on the path. The product has a lower form, which a learned potential found and DFT relaxed, and the way to it wasn't calculated.", "values": [{"quantity": "barrier, from the bound molecule to the highest saddle", "eV": {"r²SCAN+rVV10": 0.98, "HSE06-D3(BJ)": 1.07, "optB88-vdW": 0.96, "rev-vdW-DF2": 0.93, "ωB97M-V": 1.19}, "agreement": "The slab's 5 methods with dispersion span 0.26 eV, or 27% of r²SCAN+rVV10's value."}, {"quantity": "energy of the highest saddle, from the reactants apart", "eV": {"r²SCAN+rVV10": 0.45, "HSE06-D3(BJ)": 0.43, "optB88-vdW": 0.29, "rev-vdW-DF2": 0.42, "ωB97M-V": 0.62}, "agreement": "The slab's 5 methods with dispersion agree on the sign, and span 0.33 eV, or 73% of r²SCAN+rVV10's value."}, {"quantity": "reaction energy with all the products on the surface, from the reactants apart", "eV": {"r²SCAN+rVV10": -1.3, "HSE06-D3(BJ)": -1.37, "optB88-vdW": -1.31, "rev-vdW-DF2": -1.14, "ωB97M-V": -1.35}, "agreement": "The slab's 5 methods with dispersion agree on the sign, and span 0.23 eV, or 18% of r²SCAN+rVV10's value."}, {"quantity": "reaction energy with the by-product in the gas, from the reactants apart", "eV": {"r²SCAN+rVV10": -0.37, "HSE06-D3(BJ)": -0.48, "optB88-vdW": -0.41, "rev-vdW-DF2": -0.29, "ωB97M-V": -0.46}, "agreement": "The slab's 5 methods with dispersion agree on the sign, and span 0.19 eV, or 51% of r²SCAN+rVV10's value."}, {"quantity": "the same, with the product in its settled form", "eV": {"r²SCAN+rVV10": -0.48, "HSE06-D3(BJ)": -0.59, "optB88-vdW": -0.52, "rev-vdW-DF2": -0.4, "ωB97M-V": -0.57}, "agreement": "The slab's 5 methods with dispersion agree on the sign, and span 0.19 eV, or 40% of r²SCAN+rVV10's value."}, {"quantity": "desorption energy of the by-product, which includes the surface's relaxation afterwards, with no barrier searched for", "eV": {"r²SCAN+rVV10": 0.93, "HSE06-D3(BJ)": 0.89, "optB88-vdW": 0.9, "rev-vdW-DF2": 0.85, "ωB97M-V": 0.89}, "agreement": "The slab's 5 methods with dispersion agree on the sign, and span 0.08 eV, or 9% of r²SCAN+rVV10's value."}], "notes": ["Where two minima follow each other on the path, the saddle between them wasn't located. They can differ in conformation or in bonding."], "states": [{"state": "saddle 2", "is": "a saddle", "energy_eV": 0.45, "lengths_Å": {"P116–O104": 1.71, "O104–H105": 2.82, "P116–Cl118": 2.44, "H105–Cl118": 1.99, "H105–N106": 1.07}, "angles_deg": {"H105–O104–P116": 91, "Cl118–P116–O104": 83}, "imaginary_wavenumber_per_cm": 68, "bonded_neighbours_Å": {"O104": "Si75 1.63, P116 1.71", "H105": "N106 1.07", "N106": "H107 1.02, H108 1.02, H105 1.07, Si76 1.83", "P116": "O104 1.71, Cl117 2.15, Cl119 2.26, Cl118 2.44", "Cl118": "P116 2.44"}, "bader_charges_e": {"O104": -1.6, "H105": 0.5, "N106": -1.42, "P116": 1.57, "Cl118": -0.57}, "gap_eV": {"r²SCAN+rVV10": 3.0, "HSE06-D3(BJ)": 3.86}, "dipole_e_Å": -1.11}, {"state": "the path's end", "is": "a minimum", "energy_eV": -1.3, "lengths_Å": {"P116–O104": 1.59, "O104–H105": 3.36, "P116–Cl118": 3.26, "H105–Cl118": 2.64, "H105–N106": 1.03}, "bonded_neighbours_Å": {"O104": "P116 1.59, Si75 1.67", "H105": "N106 1.03", "N106": "H105 1.03, H108 1.03, H107 1.04, Si76 1.83", "P116": "O104 1.59, Cl119 2.11, Cl117 2.13", "Cl118": "none"}, "bader_charges_e": {"O104": -1.62, "H105": 0.48, "N106": -1.43, "P116": 1.86, "Cl118": -0.77}, "gap_eV": {"r²SCAN+rVV10": 4.11, "HSE06-D3(BJ)": 5.11}, "dipole_e_Å": -0.51}, {"state": "the surface after the step", "is": "a minimum", "lengths_Å": {"P116–O104": 1.58}, "bonded_neighbours_Å": {"O104": "P116 1.58, Si75 1.68", "N106": "H108 1.01, H107 1.01, Si76 1.68", "P116": "O104 1.58, Cl119 2.08, Cl117 2.11"}, "bader_charges_e": {"O104": -1.62, "N106": -1.64, "P116": 1.88}, "gap_eV": {"r²SCAN+rVV10": 4.07, "HSE06-D3(BJ)": 5.09}, "band_edges_from_the_vacuum_eV": {"r²SCAN+rVV10": {"highest_filled": -5.97, "lowest_empty": -1.9}, "HSE06-D3(BJ)": {"highest_filled": -6.62, "lowest_empty": -1.53}}, "dipole_e_Å": -0.34}, {"state": "the settled product", "bonded_neighbours_Å": {"O104": "P116 1.59, Si75 1.68", "N106": "H108 1.01, H107 1.01, Si76 1.68", "P116": "O104 1.59, Cl119 2.08, Cl117 2.08"}, "bader_charges_e": {"O104": -1.62, "N106": -1.61, "P116": 1.88}, "gap_eV": {"r²SCAN+rVV10": 4.17, "HSE06-D3(BJ)": 5.19}, "dipole_e_Å": -0.38}], "notes_on_the_results": {"doubts": ["At its path's end the HCl has given its proton to another atom, so its desorption energy includes its forming again."]}}], "rates": {"about": "Rates are by transition-state theory, from each named method's energies on r²SCAN+rVV10's structures, with a value for each temperature. The spread is the range of the methods' logarithms. rev-vdW-DF2 and optB88-vdW are close kin, so their agreement shows little. Gases are ideal, with their translation, rigid rotation, symmetry number and spin. Calculated vibrations are r²SCAN+rVV10's harmonic ones, of the whole molecule and of the surface's light atoms that it engages. A small imaginary one counts as real, and any under 50 cm⁻¹ is raised to that. Estimated vibrations come from a rule of ours, which turns a gas's rigid motions into soft vibrations and is fitted to calculated ones, so their prefactors are only typical ones. On 919 calculated states, most of them outside that fit, it misses the free energy's thermal part by 12% on average (about 13-fold in a rate at 280 °C), and by far more with bulky ligands, so it's shifted to match a like calculated state where there is one. Every site is taken to cover 0.2 nm², to match the calculated one, to ignore its neighbours and to trap each molecule that strikes it while it's empty. Desorption follows from that by detailed balance. “At once” marks a constant over kT/h, about 10¹³ s⁻¹, where this theory fails and no spread is given. A reaction's rate is how fast an unreacted site is converted for good, if that were its only reaction. A product can fall back until its by-product leaves, or until a further step uses it up, which is assumed to take a second. Only the time that a site spends unreacted is counted, so a rate can exceed that step's. The rate includes the wait for a molecule, so it can't exceed the collisions, and methods that all reach that limit may still differ on the barrier. Tunnelling, other conformers and a weakly bound molecule's free gliding are left out, so the spread isn't the whole error. These are single steps on an ideal face, and not rates of growth.", "celsius": [150, 250, 350, 450], "gas_pressure_Pa": 10, "log10_collisions_with_a_site_per_second": [4.3, 4.3, 4.3, 4.2], "the_whole_molecule": {"vibrations": "calculated", "entropy_of_adsorption_J_per_mol_K_at_250_C_and_1_bar": -154, "desorption": {"log10_prefactor_per_second_at_250_C": 16.1, "arrhenius_activation_energy_eV_at_250_C": {"r²SCAN+rVV10": 0.42, "rev-vdW-DF2": 0.4, "optB88-vdW": 0.56, "HSE06-D3(BJ)": 0.53, "ωB97M-V": 0.46}, "log10_rate_constant_per_second": {"r²SCAN+rVV10": [11.0, 12.0, 12.7, 13.1], "rev-vdW-DF2": [11.4, 12.3, 12.9, "at once"], "optB88-vdW": [9.5, 10.8, 11.6, 12.2], "HSE06-D3(BJ)": [9.8, 11.0, 11.8, 12.4], "ωB97M-V": [10.6, 11.7, 12.4, 12.8], "spread": [1.9, 1.5, 1.3, null]}}, "log10_share_of_sites_taken_if_it_did_not_react": {"r²SCAN+rVV10": [-6.7, -7.7, -8.4, -8.9], "rev-vdW-DF2": [-7.0, -8.0, -8.6, -9.1], "optB88-vdW": [-5.1, -6.5, -7.3, -8.0], "HSE06-D3(BJ)": [-5.4, -6.7, -7.6, -8.1], "ωB97M-V": [-6.2, -7.4, -8.1, -8.6], "spread": [1.9, 1.5, 1.3, 1.1]}}, "reactions": [{"equation": "N–H* + PCl₃ → N–PCl₂* + HCl", "vibrations": "calculated", "over_its_transition_state_from_the_bound_molecule": {"log10_prefactor_per_second_at_250_C": 11.1, "arrhenius_activation_energy_eV_at_250_C": {"r²SCAN+rVV10": 0.93, "rev-vdW-DF2": 0.89, "optB88-vdW": 0.91, "HSE06-D3(BJ)": 1.03, "ωB97M-V": 1.11}, "log10_rate_constant_per_second": {"r²SCAN+rVV10": [0.0, 2.1, 3.6, 4.6], "rev-vdW-DF2": [0.4, 2.5, 3.8, 4.8], "optB88-vdW": [0.2, 2.3, 3.7, 4.7], "HSE06-D3(BJ)": [-1.2, 1.2, 2.7, 3.9], "ωB97M-V": [-2.2, 0.4, 2.1, 3.3], "spread": [2.6, 2.1, 1.7, 1.5]}}, "log10_reverse_rate_constant_per_second": {"r²SCAN+rVV10": [-3.6, -0.4, 1.7, 3.2], "rev-vdW-DF2": [-2.5, 0.4, 2.4, 3.8], "optB88-vdW": [-2.3, 0.6, 2.5, 4.0], "HSE06-D3(BJ)": [-5.0, -1.6, 0.7, 2.3], "ωB97M-V": [-5.0, -1.6, 0.7, 2.4], "spread": [2.7, 2.2, 1.8, 1.7]}, "desorption_of_its_by_product": {"log10_prefactor_per_second_at_250_C": 16.5, "arrhenius_activation_energy_eV_at_250_C": {"r²SCAN+rVV10": 0.61, "rev-vdW-DF2": 0.59, "optB88-vdW": 0.62, "HSE06-D3(BJ)": 0.61, "ωB97M-V": 0.49}, "log10_rate_constant_per_second": {"r²SCAN+rVV10": [9.2, 10.6, 11.5, 12.2], "rev-vdW-DF2": [9.4, 10.8, 11.7, 12.4], "optB88-vdW": [9.1, 10.5, 11.4, 12.1], "HSE06-D3(BJ)": [9.2, 10.6, 11.5, 12.2], "ωB97M-V": [10.7, 11.8, 12.5, 13.1], "spread": [1.6, 1.3, 1.1, 1.0]}}, "log10_chance_that_a_colliding_molecule_reacts_before_it_leaves": {"r²SCAN+rVV10": [-11.0, -9.9, -9.1, -8.5], "rev-vdW-DF2": [-10.9, -9.8, -9.0, -8.5], "optB88-vdW": [-9.3, -8.5, -7.9, -7.5], "HSE06-D3(BJ)": [-11.0, -9.8, -9.1, -8.5], "ωB97M-V": [-12.7, -11.3, -10.3, -9.5], "spread": [3.4, 2.8, 2.4, 2.0]}, "log10_rate_per_site_per_second_if_it_were_the_only_reaction": {"r²SCAN+rVV10": [-6.7, -5.6, -4.9, -4.3], "rev-vdW-DF2": [-6.6, -5.5, -4.8, -4.2], "optB88-vdW": [-4.9, -4.2, -3.7, -3.3], "HSE06-D3(BJ)": [-6.6, -5.6, -4.8, -4.3], "ωB97M-V": [-8.4, -7.0, -6.0, -5.3], "spread": [3.5, 2.8, 2.3, 2.0]}}, {"equation": "O–H* + PCl₃ → O–PCl₂* + HCl", "vibrations": "calculated and estimated", "over_its_transition_state_from_the_bound_molecule": {"log10_prefactor_per_second_at_250_C": 11.0, "log10_rate_constant_per_second": {"r²SCAN+rVV10": [-0.8, 1.5, 3.0, 4.1], "rev-vdW-DF2": [-0.2, 2.0, 3.4, 4.4], "optB88-vdW": [-0.5, 1.7, 3.2, 4.2], "HSE06-D3(BJ)": [-1.8, 0.6, 2.3, 3.5], "ωB97M-V": [-3.3, -0.5, 1.3, 2.6], "spread": [3.1, 2.5, 2.1, 1.8]}}, "log10_rate_per_site_per_second_if_it_were_the_only_reaction": {"r²SCAN+rVV10": [-7.5, -6.3, -5.4, -4.8], "rev-vdW-DF2": [-7.2, -6.1, -5.2, -4.7], "optB88-vdW": [-5.6, -4.8, -4.2, -3.7], "HSE06-D3(BJ)": [-7.3, -6.1, -5.3, -4.7], "ωB97M-V": [-9.5, -7.9, -6.8, -6.0], "spread": [3.9, 3.1, 2.6, 2.3]}}]}, "run_times": ["placing of the adsorbate's starts, by geometry alone: 2 s on 4 vCPUs (AMD EPYC).", "relaxations with a learned potential, and not DFT, 2 runs (119 atoms): 2 to 34 s each on one shared H100.", "anneals by molecular dynamics, and relaxations with a learned potential, and not DFT, 3 runs (117 to 119 atoms): 38 to 54 s each on one shared H100.", "search for poses with the learned potential PET-MAD-S 1.6.0 and D3 (119 atoms): 1,865 s on 16 vCPUs (AMD EPYC).", "r²SCAN+rVV10 relaxation, with the learned potential PET-MAD choosing the steps, 13 runs (115 to 119 atoms): 37 to 284 s each on 16 vCPUs (AMD EPYC, Intel Xeon).", "r²SCAN+rVV10 single point, with a search for lower electronic states, 20 runs (115 to 119 atoms): 38 to 172 s each on 16 vCPUs (AMD EPYC, Intel Xeon).", "r²SCAN+rVV10 relaxation of a molecule in the DFT code, with the learned potential PET-MAD choosing the steps, 3 runs (2 to 4 atoms): 22 to 29 s each on 8 vCPUs (AMD EPYC, Intel Xeon).", "r²SCAN+rVV10 single point of a molecule in the DFT code, with a search for lower electronic states, 3 runs (2 to 4 atoms): 18 to 26 s each on 8 vCPUs (AMD EPYC, Intel Xeon).", "search for the step's paths with the learned potential PET-MAD and D3(BJ), 2 runs (119 atoms): 5,709 to 7,448 s each on 16 vCPUs (AMD EPYC).", "first guesses at the step's saddles with the learned potential PET-MAD and D3(BJ), 2 runs (119 atoms): 431 to 880 s each on 16 vCPUs (AMD EPYC, Intel Xeon).", "searches for saddles and their ends with a learned potential, and not DFT, 6 runs (119 atoms): 36 to 327 s each on one shared H100.", "turning groups about their bonds, with no energies, 2 runs: 3 to 5 s each on 4 vCPUs (AMD EPYC, Intel Xeon).", "checks of the proposed structures with the learned potential PET-MAD and D3(BJ), 2 runs (119 atoms): 293 to 508 s each on 8 vCPUs (AMD EPYC).", "r²SCAN+rVV10 search for saddles and their ends in the DFT code, with the learned potential PET-MAD choosing the steps, 2 runs (119 atoms): 1,024 to 1,064 s each on 32 vCPUs (AMD EPYC, Intel Xeon).", "rev-vdW-DF2 single point of a molecule in the DFT code, with a search for lower electronic states, 3 runs (2 to 4 atoms): 17 to 38 s each on 8 vCPUs (Intel Xeon).", "optB88-vdW single point of a molecule in the DFT code, with a search for lower electronic states, 3 runs (2 to 4 atoms): 19 to 37 s each on 8 vCPUs (Intel Xeon).", "HSE06-D3(BJ) single point of a molecule in the DFT code, with a search for lower electronic states, 3 runs (2 to 4 atoms): 16 to 39 s each on 8 vCPUs (Intel Xeon).", "ωB97M-V single point of a molecule in the DFT code, with a search for lower electronic states, 3 runs (2 to 4 atoms): 52 to 125 s each on 8 vCPUs (Intel Xeon).", "rev-vdW-DF2 single point, with a search for lower electronic states, 3 runs (115 to 119 atoms): 25 to 99 s each on 16 vCPUs (AMD EPYC, Intel Xeon).", "optB88-vdW single point, with a search for lower electronic states, 3 runs (115 to 119 atoms): 29 to 110 s each on 16 vCPUs (AMD EPYC, Intel Xeon).", "HSE06-D3(BJ) single point, with a search for lower electronic states (115 atoms): 16 s on one H200.", "ωB97M-V single point, with a search for lower electronic states (115 atoms): 33 s on one H200.", "rev-vdW-DF2 single points on 6 structures in the DFT code, with a search for lower electronic states (119 atoms): 201 s on 16 vCPUs (AMD EPYC).", "optB88-vdW single points on 6 structures in the DFT code, with a search for lower electronic states (119 atoms): 297 s on 16 vCPUs (AMD EPYC).", "HSE06-D3(BJ) single points on 6 structures in the DFT code, with a search for lower electronic states (119 atoms): 994 s on 16 vCPUs (AMD EPYC).", "ωB97M-V single points on 6 structures in the DFT code, with a search for lower electronic states (119 atoms): 10,981 s on 16 vCPUs (Intel Xeon).", "HSE06-D3(BJ) single point, with a search for lower electronic states, 2 runs (117 to 119 atoms): 226 to 441 s each on 16 vCPUs (Intel Xeon).", "ωB97M-V single point, with a search for lower electronic states, 2 runs (117 to 119 atoms): 515 to 957 s each on 16 vCPUs (AMD EPYC, Intel Xeon).", "rev-vdW-DF2 single points on 5 structures in the DFT code, with a search for lower electronic states (119 atoms): 404 s on 16 vCPUs (AMD EPYC).", "optB88-vdW single points on 5 structures in the DFT code, with a search for lower electronic states (119 atoms): 254 s on 16 vCPUs (AMD EPYC).", "HSE06-D3(BJ) single points on 5 structures in the DFT code, with a search for lower electronic states (119 atoms): 890 s on 16 vCPUs (AMD EPYC).", "ωB97M-V single points on 5 structures in the DFT code, with a search for lower electronic states (119 atoms): 2,407 s on 16 vCPUs (AMD EPYC).", "r²SCAN+rVV10 force constants by finite differences in the DFT code, 8 runs (115 to 119 atoms): 201 to 849 s each on 16 vCPUs (AMD EPYC, Intel Xeon).", "r²SCAN+rVV10 force constants by finite differences in the DFT code, 2 runs (2 to 4 atoms): 36 to 402 s each on 8 vCPUs (AMD EPYC, Intel Xeon)."]}